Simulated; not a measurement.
{"formula": "PuPO4", "space_group": "P2_1/c", "property": "infrared spectrum", "method": {"name": "r²SCAN, from the harmonic vibrations at Γ and the Born charges, with those charges from Berry phases, and with the electronic permittivity in HSE06", "program": "dft", "known_error": "In our tests of r²SCAN on 200 measured infrared and Raman lines of 41 crystals, half of the frequencies were within 1.6% and nine in ten within 7%, soft ones worst, but no intensity was compared with a measurement; none of those tests was on a magnet."}, "notes": ["In our tests HSE06's electronic permittivity was 5% below the measured one in MnO, and 7 to 25% below PBEsol+U's in four oxides.", "By symmetry, the optical modes are 18Ag + 18Bg, seen in Raman spectra alone; and 17Au + 16Bu, seen in infrared spectra alone.", "Only a few kinds of bond are examined in naming a mode's motion, so it may also stretch others.", "The lines are at their harmonic, transverse frequencies. Stability away from Γ wasn't calculated. Intensities are areas, averaged over directions and for a mole of the formula as it's written. A relative one has the largest as 100, and is null where symmetry forbids the line. Brackets give the direction of the field that is absorbed. Only the main shares of the kinetic energy are given.", "The values leave out spin–orbit coupling.", "The remaining notes are on the crystal's structure and ground state.", "A partly filled 5f shell has several states in r²SCAN, and a calculation can end in one that is up to 0.1 eV per atom above the lowest, with another gap and another ranking of the magnetic orders.", "r²SCAN puts the filled 5f levels of plutonium too high and the empty ones too low, so the real gap may be much wider than r²SCAN's, as it was by 1.5 to 2 eV in our tests of three dioxides.", "With spin–orbit coupling a gap in r²SCAN is usually too narrow, so it needn't be nearer the real one than the gap without.", "r²SCAN can choose the wrong magnetic order, or give one to a crystal that really has none."], "caution": "Some of these results are doubtful; see the notes after them.", "values": {"infrared_active_lines": 33, "strongest_line_cm-1": 1014, "its_intensity_km_per_mol": 945, "total_intensity_km_per_mol": 4790, "highest_polar_longitudinal_frequency_cm-1": 1166, "lines": [{"frequency_cm-1": 68, "symmetry": "Ag", "relative_intensity": null, "raman_active": true, "kinetic_energy": "Pu 90%"}, {"frequency_cm-1": 72, "symmetry": "Bg", "relative_intensity": null, "raman_active": true, "kinetic_energy": "Pu 87%"}, {"frequency_cm-1": 73, "symmetry": "Au (∥ b)", "relative_intensity": 0, "raman_active": false, "kinetic_energy": "Pu 93%"}, {"frequency_cm-1": 76, "symmetry": "Ag", "relative_intensity": null, "raman_active": true, "kinetic_energy": "Pu 89%"}, {"frequency_cm-1": 87, "symmetry": "Ag", "relative_intensity": null, "raman_active": true, "kinetic_energy": "Pu 89%"}, {"frequency_cm-1": 96, "symmetry": "Au (∥ b)", "relative_intensity": 0, "raman_active": false, "kinetic_energy": "Pu 91%"}, {"frequency_cm-1": 98, "symmetry": "Bu (⊥ b)", "relative_intensity": 1, "raman_active": false, "kinetic_energy": "Pu 89%"}, {"frequency_cm-1": 104, "symmetry": "Bg", "relative_intensity": null, "raman_active": true, "kinetic_energy": "Pu 95%"}, {"frequency_cm-1": 109, "symmetry": "Bg", "relative_intensity": null, "raman_active": true, "kinetic_energy": "Pu 83%"}, {"frequency_cm-1": 139, "symmetry": "Bu (⊥ b)", "relative_intensity": 22, "raman_active": false, "kinetic_energy": "O 62%, Pu 22%, P 16%", "motion": "shifts PO₄ groups"}, {"frequency_cm-1": 144, "symmetry": "Ag", "relative_intensity": null, "raman_active": true, "kinetic_energy": "O 80%"}, {"frequency_cm-1": 145, "symmetry": "Bg", "relative_intensity": null, "raman_active": true, "kinetic_energy": "O 80%", "motion": "turns PO₄ groups"}, {"frequency_cm-1": 152, "symmetry": "Au (∥ b)", "relative_intensity": 7, "raman_active": false, "kinetic_energy": "O 68%, Pu 17%"}, {"frequency_cm-1": 165, "symmetry": "Bu (⊥ b)", "relative_intensity": 9, "raman_active": false, "kinetic_energy": "O 87%", "motion": "turns PO₄ groups"}, {"frequency_cm-1": 168, "symmetry": "Ag", "relative_intensity": null, "raman_active": true, "kinetic_energy": "O 66%, P 25%", "motion": "shifts PO₄ groups"}, {"frequency_cm-1": 176, "symmetry": "Bg", "relative_intensity": null, "raman_active": true, "kinetic_energy": "O 89%", "motion": "turns PO₄ groups"}, {"frequency_cm-1": 182, "symmetry": "Bu (⊥ b)", "relative_intensity": 27, "raman_active": false, "kinetic_energy": "O 62%, Pu 28%", "motion": "stretches Pu–O"}, {"frequency_cm-1": 187, "symmetry": "Au (∥ b)", "relative_intensity": 9, "raman_active": false, "kinetic_energy": "O 70%, P 18%", "motion": "shifts PO₄ groups"}, {"frequency_cm-1": 188, "symmetry": "Ag", "relative_intensity": null, "raman_active": true, "kinetic_energy": "O 71%, P 22%", "motion": "shifts PO₄ groups"}, {"frequency_cm-1": 196, "symmetry": "Au (∥ b)", "relative_intensity": 8, "raman_active": false, "kinetic_energy": "O 75%, P 17%", "motion": "shifts PO₄ groups"}, {"frequency_cm-1": 209, "symmetry": "Bu (⊥ b)", "relative_intensity": 3, "raman_active": false, "kinetic_energy": "O 65%, P 30%", "motion": "shifts PO₄ groups"}, {"frequency_cm-1": 217, "symmetry": "Bg", "relative_intensity": null, "raman_active": true, "kinetic_energy": "O 72%, P 26%", "motion": "shifts PO₄ groups"}, {"frequency_cm-1": 218, "symmetry": "Ag", "relative_intensity": null, "raman_active": true, "kinetic_energy": "O 85%", "motion": "turns PO₄ groups"}, {"frequency_cm-1": 224, "symmetry": "Au (∥ b)", "relative_intensity": 0, "raman_active": false, "kinetic_energy": "O 93%", "motion": "turns PO₄ groups"}, {"frequency_cm-1": 229, "symmetry": "Bg", "relative_intensity": null, "raman_active": true, "kinetic_energy": "O 74%, P 22%", "motion": "shifts PO₄ groups"}, {"frequency_cm-1": 242, "symmetry": "Bu (⊥ b)", "relative_intensity": 5, "raman_active": false, "kinetic_energy": "O 91%", "motion": "turns PO₄ groups"}, {"frequency_cm-1": 247, "symmetry": "Au (∥ b)", "relative_intensity": 1, "raman_active": false, "kinetic_energy": "O 85%", "motion": "turns PO₄ groups"}, {"frequency_cm-1": 252, "symmetry": "Bg", "relative_intensity": null, "raman_active": true, "kinetic_energy": "O 77%, P 22%", "motion": "shifts PO₄ groups"}, {"frequency_cm-1": 253, "symmetry": "Ag", "relative_intensity": null, "raman_active": true, "kinetic_energy": "O 86%", "motion": "turns PO₄ groups"}, {"frequency_cm-1": 274, "symmetry": "Bg", "relative_intensity": null, "raman_active": true, "kinetic_energy": "O 79%, P 18%", "motion": "stretches Pu–O"}, {"frequency_cm-1": 281, "symmetry": "Ag", "relative_intensity": null, "raman_active": true, "kinetic_energy": "O 96%", "motion": "turns PO₄ groups"}, {"frequency_cm-1": 284, "symmetry": "Au (∥ b)", "relative_intensity": 0, "raman_active": false, "kinetic_energy": "O 86%", "motion": "turns PO₄ groups"}, {"frequency_cm-1": 287, "symmetry": "Bu (⊥ b)", "relative_intensity": 4, "raman_active": false, "kinetic_energy": "O 95%", "motion": "turns PO₄ groups"}, {"frequency_cm-1": 383, "symmetry": "Bu (⊥ b)", "relative_intensity": 0, "raman_active": false, "kinetic_energy": "O 98%", "motion": "bends PO₄ groups"}, {"frequency_cm-1": 388, "symmetry": "Bg", "relative_intensity": null, "raman_active": true, "kinetic_energy": "O 99%", "motion": "bends PO₄ groups"}, {"frequency_cm-1": 397, "symmetry": "Au (∥ b)", "relative_intensity": 0, "raman_active": false, "kinetic_energy": "O 95%", "motion": "bends PO₄ groups"}, {"frequency_cm-1": 405, "symmetry": "Ag", "relative_intensity": null, "raman_active": true, "kinetic_energy": "O 99%", "motion": "bends PO₄ groups"}, {"frequency_cm-1": 458, "symmetry": "Ag", "relative_intensity": null, "raman_active": true, "kinetic_energy": "O 98%", "motion": "bends PO₄ groups"}, {"frequency_cm-1": 484, "symmetry": "Au (∥ b)", "relative_intensity": 0, "raman_active": false, "kinetic_energy": "O 93%", "motion": "bends PO₄ groups"}, {"frequency_cm-1": 489, "symmetry": "Bu (⊥ b)", "relative_intensity": 0, "raman_active": false, "kinetic_energy": "O 97%", "motion": "bends PO₄ groups"}, {"frequency_cm-1": 506, "symmetry": "Bg", "relative_intensity": null, "raman_active": true, "kinetic_energy": "O 97%", "motion": "bends PO₄ groups"}, {"frequency_cm-1": 520, "symmetry": "Au (∥ b)", "relative_intensity": 16, "raman_active": false, "kinetic_energy": "O 79%, P 21%", "motion": "bends PO₄ groups"}, {"frequency_cm-1": 525, "symmetry": "Ag", "relative_intensity": null, "raman_active": true, "kinetic_energy": "O 74%, P 26%", "motion": "bends PO₄ groups"}, {"frequency_cm-1": 546, "symmetry": "Bu (⊥ b)", "relative_intensity": 22, "raman_active": false, "kinetic_energy": "O 71%, P 29%", "motion": "bends PO₄ groups"}, {"frequency_cm-1": 549, "symmetry": "Bg", "relative_intensity": null, "raman_active": true, "kinetic_energy": "O 81%, P 18%", "motion": "bends PO₄ groups"}, {"frequency_cm-1": 552, "symmetry": "Au (∥ b)", "relative_intensity": 0, "raman_active": false, "kinetic_energy": "O 79%, P 21%", "motion": "bends PO₄ groups"}, {"frequency_cm-1": 559, "symmetry": "Ag", "relative_intensity": null, "raman_active": true, "kinetic_energy": "O 73%, P 27%", "motion": "bends PO₄ groups"}, {"frequency_cm-1": 560, "symmetry": "Bu (⊥ b)", "relative_intensity": 0, "raman_active": false, "kinetic_energy": "O 81%, P 18%", "motion": "bends PO₄ groups"}, {"frequency_cm-1": 573, "symmetry": "Bg", "relative_intensity": null, "raman_active": true, "kinetic_energy": "O 77%, P 22%", "motion": "bends PO₄ groups"}, {"frequency_cm-1": 600, "symmetry": "Bu (⊥ b)", "relative_intensity": 37, "raman_active": false, "kinetic_energy": "O 69%, P 31%", "motion": "bends PO₄ groups"}, {"frequency_cm-1": 608, "symmetry": "Ag", "relative_intensity": null, "raman_active": true, "kinetic_energy": "O 71%, P 29%", "motion": "bends PO₄ groups"}, {"frequency_cm-1": 611, "symmetry": "Bg", "relative_intensity": null, "raman_active": true, "kinetic_energy": "O 75%, P 25%", "motion": "bends PO₄ groups"}, {"frequency_cm-1": 617, "symmetry": "Au (∥ b)", "relative_intensity": 0, "raman_active": false, "kinetic_energy": "O 72%, P 27%", "motion": "bends PO₄ groups"}, {"frequency_cm-1": 952, "symmetry": "Au (∥ b)", "relative_intensity": 11, "raman_active": false, "kinetic_energy": "O 92%", "motion": "stretches P–O"}, {"frequency_cm-1": 954, "symmetry": "Bu (⊥ b)", "relative_intensity": 5, "raman_active": false, "kinetic_energy": "O 94%", "motion": "stretches P–O"}, {"frequency_cm-1": 958, "symmetry": "Bg", "relative_intensity": null, "raman_active": true, "kinetic_energy": "O 98%", "motion": "stretches P–O symmetrically"}, {"frequency_cm-1": 967, "symmetry": "Ag", "relative_intensity": null, "raman_active": true, "kinetic_energy": "O 99%", "motion": "stretches P–O symmetrically"}, {"frequency_cm-1": 987, "symmetry": "Au (∥ b)", "relative_intensity": 97, "raman_active": false, "kinetic_energy": "O 65%, P 35%", "motion": "stretches P–O antisymmetrically"}, {"frequency_cm-1": 992, "symmetry": "Bu (⊥ b)", "relative_intensity": 16, "raman_active": false, "kinetic_energy": "O 62%, P 37%", "motion": "stretches P–O antisymmetrically"}, {"frequency_cm-1": 994, "symmetry": "Ag", "relative_intensity": null, "raman_active": true, "kinetic_energy": "O 59%, P 41%", "motion": "stretches P–O antisymmetrically"}, {"frequency_cm-1": 1011, "symmetry": "Ag", "relative_intensity": null, "raman_active": true, "kinetic_energy": "O 61%, P 39%", "motion": "stretches P–O antisymmetrically"}, {"frequency_cm-1": 1014, "symmetry": "Bu (⊥ b)", "relative_intensity": 100, "raman_active": false, "kinetic_energy": "O 60%, P 40%", "motion": "stretches P–O antisymmetrically"}, {"frequency_cm-1": 1020, "symmetry": "Bg", "relative_intensity": null, "raman_active": true, "kinetic_energy": "O 58%, P 42%", "motion": "stretches P–O antisymmetrically"}, {"frequency_cm-1": 1024, "symmetry": "Au (∥ b)", "relative_intensity": 0, "raman_active": false, "kinetic_energy": "O 58%, P 42%", "motion": "stretches P–O antisymmetrically"}, {"frequency_cm-1": 1050, "symmetry": "Bg", "relative_intensity": null, "raman_active": true, "kinetic_energy": "O 58%, P 42%", "motion": "stretches P–O antisymmetrically"}, {"frequency_cm-1": 1051, "symmetry": "Ag", "relative_intensity": null, "raman_active": true, "kinetic_energy": "O 58%, P 42%", "motion": "stretches P–O antisymmetrically"}, {"frequency_cm-1": 1065, "symmetry": "Bu (⊥ b)", "relative_intensity": 98, "raman_active": false, "kinetic_energy": "O 59%, P 41%", "motion": "stretches P–O antisymmetrically"}, {"frequency_cm-1": 1071, "symmetry": "Bg", "relative_intensity": null, "raman_active": true, "kinetic_energy": "O 58%, P 42%", "motion": "stretches P–O antisymmetrically"}, {"frequency_cm-1": 1083, "symmetry": "Au (∥ b)", "relative_intensity": 3, "raman_active": false, "kinetic_energy": "O 59%, P 41%", "motion": "stretches P–O antisymmetrically"}]}, "structure": {"cell": {"a": 6.428, "b": 7.023, "c": 8.133, "beta": 126.36}, "sites": [["Pu", "4e", 0.1838, 0.1658, 0.2864], ["P", "4e", 0.3051, 0.6655, 0.1909], ["O", "4e", 0.1117, 0.6669, 0.6117], ["O", "4e", 0.1925, 0.509, 0.2495], ["O", "4e", 0.3306, 0.6062, 0.0212], ["O", "4e", 0.4174, 0.2189, 0.1315]], "relaxed_in": "r²SCAN", "starting_structure": "a calculated one from the Materials Project"}, "ground_state": {"method": "r²SCAN", "program": "dft", "energy_above_hull_meV_per_atom": 0, "magnetic_order": "ferromagnetic", "kind_of_order_is_decided_in_this_method": false}, "notes_on_the_results": {"notes": ["The second strongest line, at 1065 cm⁻¹, is 98% as strong as the strongest, so a small error could make them change places.", "The Born charges, as means over directions and each element's atoms, are 4.23 for Pu, 3.75 for P and −1.99 for O. A line's dipole needn't follow from the mean Born charges, since their principal values run from −2.94 to −1.01 for O.", "The remaining notes are on the crystal's structure and ground state.", "The ground state's moments on plutonium are the spins alone, without the orbital moments that spin–orbit coupling brings. The real moments on plutonium, and their order, may be quite different, or they may vanish.", "The magnetic order is undecided, since the lowest states are too close to rank with confidence."]}, "run_times": {"this_property": ["r²SCAN finite-difference Γ-point phonons with their ground state (24 atoms, 90 k-points, spin-polarised): 24 min on 16 vCPUs (AMD EPYC).", "r²SCAN single point with Berry-phase polarisation, 37 runs (24 atoms, 6×6×6 k-mesh, spin-polarised): 3.7 to 12 min each on 16 vCPUs, summing to 4.7 h.", "HSE06 single point (24 atoms, 36 k-points, spin-polarised): 5.6 min on 16 vCPUs (AMD EPYC).", "HSE06 DFPT permittivity and Born charges with their ground state (24 atoms, 36 k-points, spin-polarised): 39 min on 32 vCPUs (AMD EPYC).", "Together these used 104 vCPU-hours."]}}